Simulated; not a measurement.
{"formula": "Ta8Co", "space_group": "I4/mmm", "property": "Bader charges", "method": {"name": "r²SCAN, with Bader's analysis of the density", "program": "our DFT code", "known_error": "In our tests on over 100 crystals, our DFT code's and VASP's mean charges of an element differed by 0.01 e in the median, and by about 0.3 e at most, in perchlorates, where our DFT code's match a calculation with all the electrons."}, "notes": ["Sites are numbered by element in the order of the structure's list, and are given only where an element's atoms differ by 0.05 e or more.", "A Bader charge is not an oxidation state: in a salt it's usually smaller, and in an alloy it also counts how the atoms share the space.", "Our own script averages the atoms' charges, and gives any maximum of the density on a bond between two like atoms of a non-metal or metalloid to those atoms.", "Electrons between the atoms, as in an electride, count as an atom's unless the density has a maximum there.", "The values leave out spin–orbit coupling.", "The remaining notes are on the crystal's structure and ground state.", "r²SCAN puts the magnetic metals Cr, Fe and Co too low in energy beside many of their compounds, so one that has been made can seem unstable, most of all where that element is among its competing phases.", "r²SCAN can give a metal moments that are too large, or that the real one lacks, and can choose the wrong order."], "caution": "The crystal's structure or ground state is in some doubt; see the notes after the results.", "structure": {"cell": {"a": 9.652, "c": 3.332}, "sites": [["Ta", "8h", 0.338, 0.338, 0], ["Ta", "8i", 0.3314, 0, 0], ["Co", "2a", 0, 0, 0]], "relaxed_in": "r²SCAN", "starting_structure": "a calculated one from the Alexandria database"}, "values": {"mean_charges_e": {"Ta": 0.11, "Co": -0.88}, "charges_of_unlike_sites_e": {"Ta1": 0.2, "Ta2": 0.02}, "mean_basin_volumes_Å3": {"Ta": 17.4, "Co": 15.8}}, "ground_state": {"method": "r²SCAN", "program": "our DFT code", "energy_above_hull_meV_per_atom": 53, "magnetic_order": "ferrimagnetic", "kind_of_order_is_decided_in_this_method": false}, "notes_on_the_results": {"notes": ["The remaining notes are on the crystal's structure and ground state.", "The magnetic order is undecided, since the lowest states are too close to rank with confidence.", "A non-collinear magnetic order, of which none was calculated, is likely to be lower."]}, "run_times": {"this_property": ["Our DFT code, r²SCAN single point with Bader charges (9 atoms, 768 k-points, spin-polarised): 30 s on 16 vCPUs (AMD EPYC)."]}}